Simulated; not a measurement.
{"formula": "C12H12N2O2S2", "space_group": "P-1", "property": "relaxed structure and formation energy", "method": {"name": "r²SCAN+rVV10", "program": "dft", "known_error": "On molecular and organic crystals with hydrogen in our tests, none with a Hubbard U, it put 14 formation energies 0.1 eV per atom below their measured enthalpies, and made volumes 5% too small, on average. Its competing phases and elements may have used any of our builds. Put on one zero, their energies agreed within 0.13 meV per atom in nine of ten, but about one magnetic run in fifty ended in another state."}, "notes": ["The hull is built from a list of measured and predicted phases of these elements, in the same method. Most of those were relaxed by a learned potential and then loosely by DFT, which in a few left the potential's cell as it was.", "The formation energy leaves out zero-point energy, which matters with so much hydrogen.", "The cohesive energy is relative to free atoms, and not to free molecules.", "An organic compound can lie far above the hull and still keep, since its bonds change only over high barriers.", "The groups are judged by their atoms' distances, and leave out bonds to metals.", "A label such as C1 counts that element's sites, in the structure's order.", "The formation energy is relative to graphite, H₂ molecules, O₂ molecules, N₂ molecules and orthorhombic S₈.", "Our list of phases has no other structure of this formula, so none was compared.", "In a crystal of molecules, the gap in r²SCAN+rVV10 was typically 35 to 45% narrower than by G₀W₀ in our tests."], "structure": {"cell": {"a": 6.495, "b": 7.557, "c": 12.258, "alpha": 98.07, "beta": 97.32, "gamma": 97.29}, "sites": [["C", "2i", 0.0289, 0.0123, 0.1814], ["C", "2i", 0.0838, 0.2063, 0.466], ["C", "2i", 0.0989, 0.0843, 0.2933], ["C", "2i", 0.1719, 0.948, 0.1167], ["C", "2i", 0.1737, 0.3398, 0.6916], ["C", "2i", 0.2017, 0.4507, 0.1002], ["C", "2i", 0.3124, 0.0923, 0.337], ["C", "2i", 0.3152, 0.5192, 0.6965], ["C", "2i", 0.3094, 0.5037, 0.2214], ["C", "2i", 0.3833, 0.957, 0.161], ["C", "2i", 0.4741, 0.6399, 0.8888], ["C", "2i", 0.4567, 0.0307, 0.2716], ["H", "2i", 0.0499, 0.3666, 0.0924], ["H", "2i", 0.1342, 0.9912, 0.853], ["H", "2i", 0.0961, 0.3425, 0.7657], ["H", "2i", 0.1218, 0.8909, 0.03], ["H", "2i", 0.1881, 0.5686, 0.0593], ["H", "2i", 0.2246, 0.6309, 0.7076], ["H", "2i", 0.2331, 0.4272, 0.2787], ["H", "2i", 0.2616, 0.2255, 0.6893], ["H", "2i", 0.3173, 0.6483, 0.2509], ["H", "2i", 0.3819, 0.5242, 0.6193], ["H", "2i", 0.3785, 0.9556, 0.6943], ["H", "2i", 0.4897, 0.9067, 0.1069], ["O", "2i", 0.3251, 0.7067, 0.9177], ["O", "2i", 0.3409, 0.3466, 0.0436], ["N", "2i", 0.0249, 0.8503, 0.6319], ["N", "2i", 0.4845, 0.5446, 0.788], ["S", "2i", 0.0377, 0.7076, 0.4245], ["S", "2i", 0.3525, 0.1858, 0.4771]], "relaxed_in": "r²SCAN+rVV10", "before_relaxation": {"source": "a measured one from the Crystallography Open Database", "space_group": "P-1", "cell": {"a": 6.58, "b": 7.833, "c": 12.589, "alpha": 99.86, "beta": 97.72, "gamma": 97.01}, "sites": [["C", "2i", 0.0334, 0.0093, 0.1858], ["C", "2i", 0.0866, 0.2046, 0.4652], ["C", "2i", 0.102, 0.0814, 0.296], ["C", "2i", 0.1746, 0.9474, 0.1225], ["C", "2i", 0.1759, 0.3424, 0.6881], ["C", "2i", 0.2246, 0.4315, 0.0952], ["C", "2i", 0.3115, 0.0908, 0.3394], ["C", "2i", 0.3115, 0.5177, 0.6955], ["C", "2i", 0.3209, 0.4942, 0.2133], ["C", "2i", 0.3836, 0.9578, 0.1671], ["C", "2i", 0.4514, 0.6428, 0.8864], ["C", "2i", 0.4548, 0.0301, 0.2755], ["H", "2i", 0.0946, 0.3547, 0.0894], ["H", "2i", 0.1048, 0.9971, 0.8444], ["H", "2i", 0.1174, 0.3441, 0.7549], ["H", "2i", 0.1301, 0.8982, 0.0492], ["H", "2i", 0.1977, 0.5302, 0.061], ["H", "2i", 0.2267, 0.6109, 0.7014], ["H", "2i", 0.248, 0.4332, 0.2611], ["H", "2i", 0.2621, 0.2503, 0.6824], ["H", "2i", 0.3245, 0.6194, 0.2358], ["H", "2i", 0.3729, 0.5166, 0.6296], ["H", "2i", 0.4063, 0.9618, 0.695], ["H", "2i", 0.4757, 0.9152, 0.1228], ["O", "2i", 0.2992, 0.7011, 0.9098], ["O", "2i", 0.3713, 0.3384, 0.0431], ["N", "2i", 0.0218, 0.8528, 0.6304], ["N", "2i", 0.4734, 0.5512, 0.7889], ["S", "2i", 0.0329, 0.7088, 0.4267], ["S", "2i", 0.3514, 0.1853, 0.4773]]}}, "values": {"formation_energy_eV_per_atom": -0.155, "energy_above_hull_meV_per_atom": 200, "cohesive_energy_eV_per_atom": 4.89, "band_gap_eV": 3.4, "gap_is_direct": false, "least_direct_gap_eV": 3.41, "density_g_per_cm3": 1.59, "volume_Å3_per_atom": 9.74, "magnetic_order": "none", "covalent_groups_of_non_metals_per_formula_unit": {"C12H12N2O2S2": 1}, "dimensions_of_bonding": 0, "is_polar": false, "nearest_neighbours_Å": {"C–H": 1.08, "C–O": 1.22, "C–N": 1.3, "C–C": 1.39, "C–S": 1.73}, "neighbours": {"C1, C4, C10 and C12": "1 H at 1.08 Å and 2 C at 1.39 to 1.40 Å (C–C–C 118 to 121°)", "C2": "1 N at 1.30 Å and 2 S at 1.73 and 1.76 Å", "C3": "1 N at 1.38 Å and 2 C at 1.40 and 1.41 Å", "C5": "2 H at 1.09 Å (107° apart), 1 C at 1.53 Å and 1 S at 1.81 Å (C–C–S 114°)", "C6": "2 H at 1.09 Å (111° apart), 1 O at 1.45 Å and 1 C at 1.53 Å (O–C–C 106°)", "C7": "2 C at 1.39 and 1.41 Å (122° apart) and 1 S at 1.74 Å", "C8 and C9": "2 H at 1.09 to 1.10 Å (108 to 109° apart), 1 N at 1.44 to 1.45 Å and 1 C at 1.53 Å (N–C–C 101 to 111°)", "C11": "2 O at 1.22 and 1.35 Å and 1 N at 1.35 Å", "H1, H2, H3, H4, H5, H6, H7, H8, H9, H10, H11 and H12": "1 C at 1.08 to 1.10 Å", "O1": "1 C at 1.22 Å", "O2": "2 C at 1.35 and 1.45 Å (109° apart)", "N1": "2 C at 1.30 and 1.38 Å (111° apart)", "N2": "3 C (1 at 1.35, 1 at 1.44 and 1 at 1.45 Å)", "S1 and S2": "2 C at 1.73 to 1.81 Å (89 to 103° apart)"}, "lowest_mixture_of_other_formulas": [{"formula": "C", "share_of_atoms": 0.4}, {"formula": "(NH4)2S", "space_group": "Fm-3m", "share_of_atoms": 0.275, "formation_energy_eV_per_atom": -0.377, "structure_is_from": "OQMD"}, {"formula": "H2O", "space_group": "R-3", "share_of_atoms": 0.2, "formation_energy_eV_per_atom": -1.067, "structure_is_from": "the Materials Project"}, {"formula": "(NH4)2S5", "space_group": "P2_1/c", "share_of_atoms": 0.125, "formation_energy_eV_per_atom": -0.3, "structure_is_from": "the Materials Project"}], "energy_above_that_mixture_meV_per_atom": 200}, "measured": ["Measured at an unlisted temperature: a = 6.580 Å, b = 7.833 Å, c = 12.589 Å, α = 99.86°, β = 97.72° and γ = 97.01° (Ma et al., Acta Crystallographica E, 2010; COD 2227280). The relaxed volume is 6.7% smaller. In the measured cell, the relaxed fractional coordinates put every atom but H within 0.24 Å of its measured place, and every H within 0.33 Å. A measured place of H is often rough, above all where it was found with X-rays, which hardly see H and put it too near the atom that it is bonded to."], "notes_on_the_results": {"notes": ["DFT reaches this structure both by itself and after a learned potential has taken the relaxation's first steps. No distortion of lower symmetry was looked for, except any that an order of spins or orbitals brings, so the crystal may be unstable against one.", "Its volume ends 7% smaller than in the measured structure from which it began. The calculation leaves out thermal and zero-point expansion.", "The strongest bonds, judged by their lengths, form separate C₁₂H₁₂O₂N₂S₂ groups, and the shortest contact between those is H–H at 2.27 Å. Between atoms other than H it is C–O at 3.18 Å.", "No moments survive from a start with parallel spins.", "The band gap is indirect, from the zone-boundary point k = (0.5, 0, 0) to the zone-boundary point k = (−0.5, 0.5, 0.5). The least direct gap lies at the zone-boundary point k = (−0.5, 0.5, 0.5). Here k is in the reciprocal axes of the conventional cell."]}, "run_times": {"relaxation_and_ground_state": ["The learned potential PET-MAD, first guess at the structure, which DFT may not use (60 atoms): 63 s on 4 vCPUs (AMD EPYC).", "r²SCAN+rVV10 single point, 2 runs (60 atoms, 18 k-points, spin-polarised): 19 to 22 s each on 16 vCPUs (Intel Xeon).", "r²SCAN+rVV10 relaxation, 4 runs (60 atoms): from 9 s (18 k-points, 2 steps) to 32 s (12 k-points, 12 steps) on 16 vCPUs, summing to 98 s.", "r²SCAN+rVV10 single point with band energies, 2 runs (60 atoms, 18 k-points): 19 s (bands at 104 k-points) and 21 s (bands at 44 k-points) on 16 vCPUs.", "Together these used 52 vCPU-minutes."]}}